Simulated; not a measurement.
{"formula": "CuFeRh4Se8", "space_group": "F-43m", "property": "magnetic ordering temperature, exchange couplings and magnons", "method": {"name": "r²SCAN linear response, with a classical Monte Carlo", "program": "The DFT code and UppASD 6.0.2", "known_error": "On insulators it came within a fifth of the measured ordering temperature for 10 of 16 in our first test, but within a quarter for only 3 of 11 in a second, where it gave 0.5 to 5 times the measured one."}, "notes": ["The spins are turned slightly, with all the electrons free to relax, and the energy is mapped on E = −Σ J e·e over pairs of unit vectors, so a positive J favours parallel spins.", "The response is on a k-mesh of 64 points, with 292 empty bands and a smearing of 0.05 eV.", "The Curie–Weiss temperature is much rougher than an ordering temperature, and can have the wrong sign where couplings compete.", "A coupling's neighbours are the number of such pairs that an atom of its first site has, on average.", "With the same couplings, quantum spins S would have mean-field and Curie–Weiss temperatures (S + 1)/S times as large as these classical ones.", "For Cr, Mn, Fe and Ni, r²SCAN's couplings are about 1.1 to 1.7 times too strong (judging by Alaei et al., arXiv:2504.15764). Classical spins order too low, which partly hides that in the temperature.", "The remaining notes are on the crystal's structure and ground state.", "r²SCAN's large moments can open a gap in a chalcogenide or pnictide of Fe, Co or Ni that is really a metal, as FeSe is, though a real gap may also be over twice as wide.", "r²SCAN can choose the wrong magnetic order, or give one to a crystal that really has none."], "caution": "Some of these results are doubtful; see the notes after them.", "values": {"neel_temperature_K": 93, "mean_field_temperature_K": 128, "curie_weiss_temperature_K": -209, "model_keeps_the_order": true, "magnon_bandwidth_meV": 20, "mean_spins_with_what_they_induce_μB": {"Fe": 4.64}, "chief_couplings": [{"pair": "Fe–Fe", "distance_Å": 7.32, "neighbours": 6, "spins": "opposed", "J_meV": -2.2}, {"pair": "Fe–Fe", "distance_Å": 7.32, "neighbours": 6, "spins": "parallel", "J_meV": -1.3}, {"pair": "Fe–Fe", "distance_Å": 10.35, "neighbours": 6, "spins": "opposed", "J_meV": -10.4}]}, "structure": {"cell": {"a": 10.351}, "sites": [["Cu", "4a", 0, 0, 0], ["Fe", "4c", 0.25, 0.25, 0.25], ["Rh", "16e", 0.6264, 0.6264, 0.6264], ["Se", "16e", 0.3837, 0.3837, 0.3837], ["Se", "16e", 0.8646, 0.8646, 0.8646]], "relaxed_in": "r²SCAN", "starting_structure": "a calculated one from the Materials Project"}, "ground_state": {"method": "r²SCAN", "program": "dft", "energy_above_hull_meV_per_atom": 0, "magnetic_order": "antiferromagnetic"}, "notes_on_the_results": {"notes": ["With all its spins parallel, the crystal lies 88 meV per spin above this order in r²SCAN, which is far more than in the model. So its spins don't follow the model, and none of these values can be relied on.", "In this calculation it is an insulator.", "All of one atom's couplings add up to: Fe +38.4 meV. In such a sum each counts as positive where it favours this order. The model fades them out between 7 and 14 Å, and each sum is of the faded ones, though the chief couplings are given whole. Pairs that the crystal's symmetry relates have different couplings in this order, which no Heisenberg model on a rigid lattice would give. The couplings are therefore averaged for all but the magnons, and then add up to: Fe +33.1 meV. In the model, parallel spins lie 44 meV per spin above this order, with the structure held.", "This order isn't quite stable in the model, but cooling it in UppASD finds nothing that is lower by a thousandth of its energy.", "The order's stiffness depends on distant couplings, which fade out of the model between 7 and 14 Å, so the Monte Carlo's figure is rough.", "The magnons are from linear spin-wave theory without anisotropy, and long waves travel at 18 km/s in the fastest direction and 15 in the slowest. But the long waves depend too much on distant couplings for that to be given as a value."]}, "run_times": {"this_property": ["r²SCAN single point (28 atoms, 32 k-points, spin-polarised, light settings): 11 s on 16 vCPUs (AMD EPYC).", "r²SCAN single point with exchange couplings (28 atoms, 64 k-points, spin-polarised): 5.6 min on 32 vCPUs (Intel Xeon).", "UppASD, classical Heisenberg Monte Carlo temperature scan with the model's ground state and spin waves (2 spins and 42 couplings per cell, supercells of some thousands of spins): 25 s on 16 vCPUs (AMD EPYC).", "Together these used 3.1 vCPU-hours."]}}